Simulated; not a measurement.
{"formula": "ZrTiCu", "space_group": "P4/nmm", "property": "relaxed structure and formation energy", "method": {"name": "r²SCAN", "program": "dft", "known_error": "On alloys and other crystals with few anions or none in our tests, it missed measured formation enthalpies by 0.05 eV per atom and volumes by 1.5% on average. Its competing phases and elements may have used any of our builds. Put on one zero, their energies agreed within 0.13 meV per atom in nine of ten, but about one magnetic run in fifty ended in another state."}, "notes": ["A learned potential took the relaxation's first steps, and DFT finished it. No distortion of lower symmetry was looked for, except any that an order of spins or orbitals brings, so the crystal may be unstable against one.", "The hull is built from a list of measured and predicted phases of these elements, in the same method. Most of those were relaxed by a learned potential and then loosely by DFT, which in a few left the potential's cell as it was.", "In our tests the cohesive energies of 22 transition metals missed by 0.4 eV per atom on average, and a compound carries its elements' errors in proportion.", "The states at the Fermi level are averaged over about 0.1 eV.", "The formation energy is relative to ω-Zr (lower in r²SCAN than its usual form), ω-Ti (lower in r²SCAN than its usual form) and fcc Cu."], "caution": "Some of these results are doubtful; see the notes after them.", "values": {"formation_energy_eV_per_atom": -0.113, "energy_above_hull_meV_per_atom": 9, "cohesive_energy_eV_per_atom": 4.87, "band_gap_eV": 0.0, "states_at_fermi_level_per_eV_per_atom": 0.6, "unenhanced_sommerfeld_coefficient_mJ_per_K2_per_mol_of_atoms": 1.41, "density_g_per_cm3": 6.54, "volume_Å3_per_atom": 17.14, "magnetic_order": "none", "dimensions_of_bonding": 3, "is_polar": false, "nearest_neighbours_Å": {"Ti–Cu": 2.63, "Zr–Cu": 2.91}, "neighbours": {"Zr": "4 Cu at 2.91 Å, 8 Zr (4 at 3.07 and 4 at 3.16 Å) and 1 Ti at 3.41 Å", "Ti": "4 Cu at 2.63 Å, 8 Ti (4 at 2.79 and 4 at 3.07 Å) and 1 Zr at 3.41 Å [1 more Cu at 3.23 Å]", "Cu": "4 Ti at 2.63 Å, 4 Zr at 2.91 Å and 4 Cu at 3.07 Å"}, "lowest_mixture_of_other_formulas": [{"formula": "Ti2Cu", "space_group": "I4/mmm", "share_of_atoms": 0.5, "formation_energy_eV_per_atom": -0.117, "structure_is_from": "the Materials Project"}, {"formula": "Zr2Cu", "space_group": "I4/mmm", "share_of_atoms": 0.5, "formation_energy_eV_per_atom": -0.128, "structure_is_from": "the Materials Project"}], "energy_above_that_mixture_meV_per_atom": 9}, "structure": {"origin_choice": 2, "cell": {"a": 3.075, "c": 10.88}, "sites": [["Zr", "2c", 0.25, 0.25, 0.1056], ["Ti", "2c", 0.25, 0.25, 0.4193], ["Cu", "2c", 0.25, 0.25, 0.7166]], "relaxed_in": "r²SCAN", "before_relaxation": {"source": "a calculated one from the Open Quantum Materials Database", "space_group": "P4/nmm", "origin_choice": 2, "cell": {"a": 3.075, "c": 10.926}, "sites": [["Zr", "2c", 0.25, 0.25, 0.1056], ["Ti", "2c", 0.25, 0.25, 0.4214], ["Cu", "2c", 0.25, 0.25, 0.7156]]}}, "notes_on_the_results": {"notes": ["Learned potentials relaxed some other structures of this formula and put them higher, and DFT didn't calculate them, so one may still be lower. The nearest is in space group I4mm, and is estimated to lie about 10 meV per atom higher.", "The relaxed crystal is itself among the listed phases, one from OQMD.", "No lower state came from starting with parallel or opposed spins."]}, "run_times": {"relaxation_and_ground_state": ["The learned potential PET-MAD, first guess at the structure, which DFT may not use (6 atoms): 16 s on 4 vCPUs (AMD EPYC).", "r²SCAN single point, 10 runs: from 7 s (6 atoms, 324 k-points, light settings) to 29 s (12 atoms, 192 k-points, spin-polarised, light settings) on 4 vCPUs (AMD EPYC), summing to 2.3 min.", "r²SCAN single point (12 atoms, 192 k-points, spin-polarised, light settings): 12 s on 16 vCPUs (AMD EPYC).", "r²SCAN relaxation (6 atoms, 392 k-points, 6 steps): 19 s on 4 vCPUs (AMD EPYC).", "r²SCAN relaxation (6 atoms, 864 k-points, 5 steps): 10 s on 16 vCPUs (AMD EPYC).", "r²SCAN single point with band energies (6 atoms, 486 k-points, bands at 207 k-points): 13 s on 4 vCPUs (AMD EPYC).", "Together these used 18 vCPU-minutes."]}}